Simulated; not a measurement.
{"formula": "Rb3PdH5", "space_group": "P4/mbm", "property": "electric field gradients and quadrupole couplings", "method": {"name": "r²SCAN", "program": "dft", "known_error": "In our tests on 74 crystals, 83 quadrupole couplings of various elements lay typically 10% from the measured ones, and within 25% four times in five, though small ones can be far off."}, "notes": ["The gradients are for atoms at rest. Vzz is the tensor's principal value of largest size. A coupling is the size of eQVzz/h, for the isotope's tabulated quadrupole moment Q (Stone, IAEA, INDC(NDS)-0833, 2021). A site's number counts its element's sites in the structure's order.", "Our tests had no ²H.", "The remaining notes are on the crystal's structure and ground state.", "The gap in r²SCAN is typically 20 to 30% too narrow, by our tests."], "values": {"sites": {"Rb1": {"Vzz_1e21_V_per_m2": -1.89, "asymmetry": 0.0, "Vzz_axis": "along c (towards a neighbouring H)", "isotope": "87Rb", "quadrupole_coupling_size_MHz": 6.11, "highest_NQR_line_MHz": 3.05}, "Rb2": {"Vzz_1e21_V_per_m2": -2.85, "asymmetry": 0.09, "Vzz_axis": "at right angles to c", "isotope": "87Rb", "quadrupole_coupling_size_MHz": 9.21, "highest_NQR_line_MHz": 4.61}, "Pd": {"Vzz_1e21_V_per_m2": null}, "H1": {"Vzz_1e21_V_per_m2": -0.045, "asymmetry": 0.0, "isotope": "2H", "quadrupole_coupling_size_MHz": 0.0031, "highest_NQR_line_MHz": 0.0023}, "H2": {"Vzz_1e21_V_per_m2": 1.05, "asymmetry": 0.06, "isotope": "2H", "quadrupole_coupling_size_MHz": 0.073, "highest_NQR_line_MHz": 0.056}}}, "structure": {"cell": {"a": 7.727, "c": 6.024}, "sites": [["Rb", "2a", 0, 0, 0], ["Rb", "4h", 0.1841, 0.6841, 0.5], ["Pd", "2d", 0, 0.5, 0], ["H", "2b", 0, 0, 0.5], ["H", "8k", 0.3922, 0.8922, 0.1911]], "relaxed_in": "r²SCAN", "starting_structure": "a measured one, of the deuterated compound, from the Crystallography Open Database"}, "ground_state": {"method": "r²SCAN", "program": "dft", "energy_above_hull_meV_per_atom": 0, "magnetic_order": "none"}, "notes_on_the_results": {"notes": ["In 10²¹ V/m², Vzz comes out as +20.0 (asymmetry 0.07) at Pd. That isn't given as a value, since it's what is left of large parts that cancel, on which our codes have disagreed."]}, "run_times": {"this_property": ["r²SCAN single point with electric field gradients (18 atoms, 108 k-points): 11 s on 4 vCPUs (AMD EPYC)."]}}